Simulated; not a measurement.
{"formula": "YPaS4", "space_group": "C2/m", "property": "Bader charges", "method": {"name": "r²SCAN+rVV10, with Bader's analysis of the density", "program": "our DFT code", "known_error": "In our tests on over 100 crystals, our DFT code's and VASP's mean charges of an element differed by 0.01 e in the median, and by about 0.3 e at most, in perchlorates, where our DFT code's match a calculation with all the electrons."}, "notes": ["Sites are numbered by element in the order of the structure's list, and are given only where an element's atoms differ by 0.05 e or more.", "A Bader charge is not an oxidation state: in a salt it's usually smaller, and in an alloy it also counts how the atoms share the space.", "Our own script averages the atoms' charges, and gives any maximum of the density on a bond between two like atoms of a non-metal or metalloid to those atoms.", "The values leave out spin–orbit coupling.", "The remaining notes are on the crystal's structure and ground state.", "Few compounds of Pa have been made, so a missing competing phase is likelier than usual.", "The gap in r²SCAN+rVV10 is typically 20 to 30% too narrow, by our tests.", "With spin–orbit coupling a gap in r²SCAN+rVV10 is usually too narrow, so it needn't be nearer the real one than the gap without."], "values": {"mean_charges_e": {"Y": 2.03, "Pa": 2.35, "S": -1.1}, "charges_of_unlike_sites_e": {"S1": -1.07, "S2": -1.13}, "mean_basin_volumes_Å3": {"Y": 14.7, "Pa": 18.8, "S": 32.0}}, "structure": {"cell": {"a": 13.588, "b": 4.046, "c": 6.868, "beta": 121.12}, "sites": [["Y", "2a", 0, 0, 0], ["Pa", "2d", 0, 0.5, 0.5], ["S", "4i", 0.1202, 0, 0.7772], ["S", "4i", 0.3824, 0, 0.7013]], "relaxed_in": "r²SCAN+rVV10", "starting_structure": "a calculated one from the Alexandria database"}, "ground_state": {"method": "r²SCAN+rVV10", "program": "our DFT code", "energy_above_hull_meV_per_atom": 53, "magnetic_order": "none"}, "run_times": {"this_property": ["Our DFT code, r²SCAN+rVV10 single point with Bader charges (6 atoms, 240 k-points): 45 s on 4 vCPUs (Intel Xeon)."]}}